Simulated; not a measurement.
{"formula": "Hf3ZrO8", "space_group": "P-1", "property": "Seebeck coefficient against doping and temperature", "of": {"carriers": "holes"}, "method": {"name": "Boltzmann equation at a constant relaxation time, on HSE06's bands with spin–orbit coupling, as our own script fitted them to its levels and r²SCAN's", "program": "The DFT code and BoltzTraP2 26.3.1", "known_error": "In our only tests with gaps over 1 eV in r²SCAN, on three oxides and TiCoSb, whose gaps reach 2.2 eV, it fell short of all 14 measured coefficients, typically by a third. Our checks add no k-points between the lines that a note describes, so a value can occasionally be off by several times what they show, above all where many bands cross near an edge, as in a supercell."}, "notes": ["Each mass is that of one parabolic band with as many holes and the same conductivity or Seebeck coefficient.", "While one sign of carrier conducts, the coefficient depends on how the relaxation time changes with energy, and not on its length. The second set of values has scattering in proportion to the density of states, which in doped crystals missed measurements by more, nearly always falling short, and sometimes had the wrong sign.", "Doping only moves the Fermi level in the static crystal's bands, which is crude at 10²¹ per cm³. Phonon drag and polarons are left out, and whether the crystal can be so doped or so heated isn't calculated.", "The remaining notes are on the crystal's structure and ground state.", "The gap in r²SCAN is typically 20 to 30% too narrow, by our tests."], "caution": "Some of these results are doubtful; see the notes after them.", "structure": {"cell": {"a": 5.124, "b": 5.304, "c": 10.385, "alpha": 89.94, "beta": 89.92, "gamma": 80.54}, "sites": [["Hf", "2i", 0.2232, 0.2082, 0.4791], ["Hf", "2i", 0.2236, 0.2084, 0.9794], ["Hf", "2i", 0.2244, 0.7089, 0.7712], ["Zr", "2i", 0.224, 0.7088, 0.2711], ["O", "2i", 0.0497, 0.9791, 0.1281], ["O", "2i", 0.0504, 0.4769, 0.1206], ["O", "2i", 0.0526, 0.9777, 0.6284], ["O", "2i", 0.0536, 0.4797, 0.6207], ["O", "2i", 0.4289, 0.3458, 0.8335], ["O", "2i", 0.4303, 0.342, 0.3333], ["O", "2i", 0.4306, 0.844, 0.4175], ["O", "2i", 0.4314, 0.8451, 0.9164]], "relaxed_in": "r²SCAN", "starting_structure": "an ordered model of a disordered alloy, made by putting other elements into a structure from the Materials Project or the Crystallography Open Database and relaxing it with the learned potential PET-OMat"}, "values": {"net_doping_per_cm3": [1e+18, 1e+19, 1e+20, 1e+21], "seebeck_coefficient_microvolt_per_K": {"300 K": [679, 481, 286, 104], "600 K": [749, 551, 353, 158], "900 K": [787, 588, 390, 193]}, "seebeck_coefficient_with_scattering_by_density_of_states_microvolt_per_K": {"300 K": [624, 427, 240, 103], "600 K": [725, 526, 330, 142], "900 K": [760, 561, 363, 166]}, "seebeck_coefficient_by_axis_microvolt_per_K": {"best conducting": {"300 K": [687, 489, 293, 105], "600 K": [747, 549, 350, null], "900 K": [null, null, null, null]}, "second": {"300 K": [676, 478, 284, 105], "600 K": [749, 551, 353, 158], "900 K": [783, 585, 386, 189]}, "third": {"300 K": [617, 419, 225, 77], "600 K": [780, 582, 390, 252], "900 K": [895, 697, 500, 316]}}, "conductivity_over_relaxation_time_1e18_per_ohm_m_s": {"300 K": [0.012, 0.12, 1.2, 12], "600 K": [0.011, 0.11, 1.1, 11], "900 K": [0.011, 0.11, 1.1, 11]}, "conductivity_over_relaxation_time_by_axis_1e18_per_ohm_m_s": {"best conducting": {"300 K": [0.019, 0.19, 2.0, 21], "600 K": [0.02, 0.2, 2.0, null], "900 K": [null, null, null, null]}, "second": {"300 K": [0.013, 0.13, 1.3, 13], "600 K": [0.013, 0.13, 1.3, 13], "900 K": [0.013, 0.13, 1.3, 12]}, "third": {"300 K": [0.0019, 0.019, 0.18, 1.0], "600 K": [0.0015, 0.015, 0.15, 1.4], "900 K": [0.002, 0.02, 0.2, 2.3]}}, "fermi_level_below_the_valence_band_top_eV": {"300 K": [-0.13, -0.07, -0.01, 0.08], "600 K": [-0.32, -0.2, -0.08, 0.07], "900 K": [-0.53, -0.35, -0.17, 0.03]}, "conductivity_mass_in_electron_masses": {"300 K": [2.4, 2.4, 2.4, 2.4], "600 K": [2.5, 2.5, 2.5, 2.5], "900 K": [2.6, 2.6, 2.6, 2.6]}, "seebeck_mass_in_electron_masses": {"300 K": [4.2, 4.2, 4.2, 3.8], "600 K": [3.6, 3.6, 3.6, 3.3], "900 K": [3.2, 3.2, 3.2, 3.0]}, "highest_power_factor_over_relaxation_time_1e10_W_per_m_K2_s": {"300 K": 14, "600 K": 28, "900 K": 40}, "doping_at_that_power_factor_per_cm3": {"300 K": 5e+20, "600 K": 9e+20, "900 K": 1e+21}, "seebeck_coefficient_at_that_power_factor_microvolt_per_K": {"300 K": 158, "600 K": 170, "900 K": 193}, "gap_of_these_bands_eV": 5.51}, "ground_state": {"method": "r²SCAN", "program": "dft", "energy_above_hull_meV_per_atom": 0, "magnetic_order": "none"}, "notes_on_the_results": {"notes": ["The bands are r²SCAN's, corrected by a fit to HSE06's own levels at 40 k-points. Near the edges the fit misses a point that is left out of it by about 1 meV, on average.", "The bands have a gap of 5.51 eV, against a gap of 4.43 eV in r²SCAN with spin–orbit coupling.", "Within 0.3 eV of their top, the valence bands have maxima at Γ (one valley), at Γ (one valley, 0.20 eV lower) and at the zone-boundary point k = (0, 0, 0.5) (one valley, shared by 2 bands, 0.29 eV lower). Here k is in the reciprocal axes of the conventional cell. Valleys with a barrier of under 15 meV between them count as one. Where two bands cross, the interpolation can make the crossing look like a valley.", "The sums count the calculated bands' states within 1.2 eV of the band edges, with BoltzTraP2's limit on the Fermi function's argument (fd._FD_XMAX) set to 60. For the second set, our script finds the mean squared velocity at each energy in bins of 0.005 meV, on up to eight randomly shifted k-meshes.", "BoltzTraP2 interpolated the bands from 1,652 k-points that symmetry leaves distinct, and misses further points near the edges by about 1 meV. The crystal's lattice planes lie up to 10.4 Å apart, so each k-point near a band edge was put on a line of 16 across the zone, at right angles to those planes. As a check, the sums were repeated with lines of half as many, and with a Fourier series that is smoother from one line to the next, each time with other random shifts. That changes the given tables of Seebeck coefficients and conductivities by 5% or less, with a coefficient's size taken as at least 86 μV/K and at most 500. Any that it changes by over 5%, or doesn't give, is null, as is an axis's coefficient wherever its conductivity is. So is any mass or power factor that rests on one, or itself changes by over 10%, or whose best doping isn't settled.", "The values without an axis are for grains of all orientations side by side. In so low a symmetry the axes are the conductivity's principal ones, which are found anew at each doping and temperature. It can conduct under 5% as well along the third as it does at best, so the coefficient there is of little use.", "The highest power factor is sought among the dopings of 10¹⁷ to 10²¹ per cm³ that give the coefficient the carriers' own sign, and leave the Fermi level within 0.5 eV of the gap. At 900 K it is still rising at one of those limits."]}, "run_times": {"this_property": ["r²SCAN+SOC single point with band energies, 33 runs (24 atoms, 40 k-points): from 24 s (bands at 10 k-points) to 9.7 min (bands at 55 k-points) on 16 vCPUs, summing to 62 min.", "Gaussian-process model of a hybrid's correction to the bands, 3 runs: 3 to 5 s each on 4 vCPUs (AMD EPYC), summing to 13 s.", "HSE06+SOC single point with band energies, 5 runs (24 atoms, 16 k-points, bands at 6 k-points, light settings): 89 s to 10 min each on 32 vCPUs, summing to 17 min.", "BoltzTraP2, band interpolation and Boltzmann transport, 3 runs (24 atoms, 19 bands): from 19 s (828 irreducible k-points) to 49 s (1,652 irreducible k-points) on 4 vCPUs (AMD EPYC), summing to 1.9 min.", "BoltzTraP2, band interpolation and search for valleys (24 atoms, 19 bands, 338 irreducible k-points): 2 s on 4 vCPUs (AMD EPYC).", "Together these used 25 vCPU-hours."]}}